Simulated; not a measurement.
{"formula": "CaEu(OH)2I2", "space_group": "Cm", "property": "magnetic ground state among collinear orders", "method": {"name": "r²SCAN", "program": "dft", "known_error": "On compounds whose moments are Eu's in our tests, it told rightly whether a magnet has a net moment or is an antiferromagnet in 40 of 65, gave a net moment to 25 of the 51 antiferromagnets, and gave moments to all 6 that have no magnetic order. Its competing phases and elements may have used any of our builds. Put on one zero, their energies agreed within 0.13 meV per atom in nine of ten, but about one magnetic run in fifty ended in another state."}, "notes": ["The moments are spins alone, and a site's is that within a sphere whose radius is about 0.4 of its atom's shortest bond.", "The values with spin–orbit coupling rest on a further run, with no atom moved and the spins started along c. All the others leave it out.", "r²SCAN can make the volume of a compound of divalent Eu 5% too small.", "r²SCAN puts europium's filled 4f states too high, so the real gap may be much wider than r²SCAN's.", "With spin–orbit coupling a gap in r²SCAN is usually too narrow, so it needn't be nearer the real one than the gap without."], "caution": "Some of these results are doubtful; see the notes after them.", "structure": {"cell": {"a": 11.996, "b": 4.248, "c": 7.327, "beta": 108.67}, "sites": [["Ca", "2a", 0, 0, 0], ["Eu", "2a", 0.4088, 0, 0.565], ["O", "2a", 0.5437, 0, 0.9033], ["O", "2a", 0.8674, 0, 0.6937], ["H", "2a", 0.6272, 0, 0.922], ["H", "2a", 0.7856, 0, 0.6862], ["I", "2a", 0.1049, 0, 0.4698], ["I", "2a", 0.3044, 0, 0.0837]], "relaxed_in": "r²SCAN", "starting_structure": "a calculated one from the Open Quantum Materials Database"}, "values": {"magnetic_order": "ferromagnetic", "kind_of_order_is_decided_in_this_method": false, "net_moment_μB_per_formula_unit": 7.0, "magnetisation_T": 0.46, "site_moments_μB": {"Eu": 6.73}, "with_spin_orbit": {"sizes_of_spin_moments_μB": {"Eu": 6.7}, "net_spin_moment_μB_per_formula_unit": 6.98}, "without_it_on_the_same_k_points": {"sizes_of_spin_moments_μB": {"Eu": 6.73}, "net_spin_moment_μB_per_formula_unit": 7.0}, "list_of_orders": [{"order": "parallel spins", "energy_meV_per_magnetic_atom": 0}, {"order": "spins opposed in none of the Eu–Eu pairs at 4.25 Å, none at 6.36 Å and all at 7.33 Å", "energy_meV_per_magnetic_atom": 0.3}, {"order": "spins opposed in none of the Eu–Eu pairs at 4.25 Å, half at 6.36 Å and all at 7.33 Å", "energy_meV_per_magnetic_atom": 1.1}, {"order": "spins opposed in none of the Eu–Eu pairs at 4.25 Å, all at 6.36 Å and none at 7.33 Å", "energy_meV_per_magnetic_atom": 1.6}, {"order": "spins opposed in all of the Eu–Eu pairs at 4.25 Å, half at 6.36 Å and none at 7.33 Å", "energy_meV_per_magnetic_atom": 2.5}]}, "ground_state": {"method": "r²SCAN", "program": "dft", "energy_above_hull_meV_per_atom": 4}, "notes_on_the_results": {"notes": ["By their coarse meshes of k-points, the list's energies can be several meV off.", "The magnetic order is undecided, since the lowest states are too close to rank with confidence. One of them has opposed spins and no net moment, and the values are for another.", "This is the lowest state found from seven collinear starts. The list's distances and energies, per Eu, are from rougher runs with fewer k-points, on the structure relaxed from parallel spins. With the full k-points, and relaxed only where that promised a gain, the best other state lies 0.3 meV per Eu higher. The gap depends on the order: in r²SCAN and on the same k-points, another state, with opposed spins and no net moment, has a gap that is 0.08 eV wider. The list leaves out further states, from +1.8 up."]}}